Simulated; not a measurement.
{"material": "amorphous Hf₆₁Al₂₄Ti₁₀La₅ oxide", "family": "amorphous high-κ oxides", "design": {"base": "Hf", "second": "Al", "second_percent": 24, "third": "Ti", "third_percent": 10, "fourth": "La", "fourth_percent": 5, "nitrogen": 0}, "nominal_atomic_percent": {"Al": 8.41, "Hf": 21.37, "La": 1.75, "O": 64.97, "Ti": 3.5}, "method": "One cell of this glass, which learned potentials quenched from the melt and DFT then relaxed. One cell's values scatter about the glass's. Springs kept the hot anions from pairing. So fast a quench leaves more disorder than a real glass has, and the composition may really crystallise or unmix. VASP then calculated the cells in r²SCAN+rVV10 at one k-point, without spin. A cell counts as relaxed if no force is over 0.15 eV/Å. A learned potential proposes how the ions follow a strain or a field, and directions in which it slides are pinned. That can leave one cell's modulus a fifth too high. The moduli are Voigt's averages, an upper bound. Neighbours are counted within 1.32 times the cation's usual distance to its three nearest anions, and their means are over the cations. The mean bond length averages each kind of bond's median. The formation energy is from the elements' crystals and molecules, whose runs had their own cutoff and k-meshes, with no correction. The electrons' responses are plain r²SCAN's. The spectrum is of independent electrons on a finer mesh, with the empty bands raised by HSE06's shift. Tauc's line is fitted where α is 30,000 to 200,000 per cm, and no gap is given where it ends well below the cells' lowest transitions. The index is at 633 nm, from ε∞ in a finite field, with that spectrum's dispersion.", "check_against_measurements": {"summary": "Against measurements on dense films and bulk glasses of oxides and oxynitrides, this method's mean error, and its root-mean-square error in a change, were: density 1% low and 5% (45 cases); Young's modulus 18% low and 21% (29 cases); index 1% high and 3% (34 cases); dielectric constant κ 3% low and 37% (76 cases); Tauc gap 13% low and 23% (31 cases, and 1 with no value). Over amorphous materials of all sorts, they were 1% high and 2% for 50 bond lengths, and 1% high and 13% for 53 coordination numbers. No formation energy or thermal conductivity was compared.", "properties": {"density": {"bar": "met", "least_change_taken_as_resolved": "12%"}, "Young's modulus": {"bar": "missed, with an error in a change of 21% (23% among films), against a bar of 11% and 64% for predicting no change", "least_change_taken_as_resolved": "26%"}, "refractive index": {"bar": "missed, with an error in a change of 4.1% among films, against a bar of 3.5% and 19% for predicting no change", "least_change_taken_as_resolved": "7%"}, "dielectric constant κ": {"bar": "missed, with an error in a change of 37% (45% among films), against a bar of 15% and 90% for predicting no change", "least_change_taken_as_resolved": "57%"}, "Tauc gap": {"bar": "missed, with an error in a change of 23%, against a bar of 9% and 39% for predicting no change", "least_change_taken_as_resolved": "26%"}, "mean bond length": {"bar": "missed, with an error in a change of 2.7% among films, against a bar of 2% and 22% for predicting no change", "least_change_taken_as_resolved": "4%"}, "mean coordination number": {"bar": "missed, with an error in a change of 13% (15% among films), against a bar of 10% and 69% for predicting no change", "least_change_taken_as_resolved": "17%"}}}, "atoms_in_the_cell": {"Al": 8, "Hf": 21, "La": 2, "O": 65, "Ti": 4}, "density_g_per_cm3": 7.196, "youngs_modulus_gpa": 149.851, "mean_coordination": 5.743, "mean_bond_length_angstrom": 2.05, "formation_energy_ev_per_atom": -3.577, "static_dielectric_constant": 14.845, "refractive_index": 2.008, "tauc_gap_ev": 4.266, "bulk_modulus_gpa": 129.385, "shear_modulus_gpa": 57.328, "electronic_dielectric_constant": 3.916, "hse06_gap_between_levels_at_gamma_ev": 4.445, "failures": [], "structure_from_the_learned_potential": {"cubic_cell_side_angstrom": 10.825, "positions_angstrom": {"Al": [[9.067, 3.715, 10.591], [9.923, 6.665, 3.271], [5.366, 4.251, 4.305], [5.975, 2.178, 2.709], [3.334, 1.71, 3.628], [7.762, 6.746, 6.685], [8.005, 7.916, 1.178], [5.333, 7.204, 2.621]], "Hf": [[7.472, 9.077, 4.248], [4.492, 9.635, 8.626], [2.63, 9.76, 5.6], [10.479, 9.749, 2.987], [0.991, 9.357, 10.469], [0.946, 5.51, 0.843], [2.393, 8.231, 2.654], [9.702, 4.297, 5.212], [6.705, 4.131, 7.625], [8.98, 1.753, 8.06], [6.539, 6.063, 10.192], [10.458, 9.307, 6.891], [3.143, 0.856, 0.838], [2.726, 6.768, 9.251], [0.183, 2.562, 2.553], [4.556, 6.87, 5.701], [1.294, 6.259, 6.314], [4.086, 3.803, 9.447], [8.966, 0.848, 4.923], [8.498, 0.576, 0.923], [0.754, 4.088, 8.627]], "La": [[7.988, 9.186, 9.005], [5.387, 1.174, 6.456]], "O": [[4.452, 5.906, 9.959], [3.67, 3.494, 3.789], [10.632, 6.214, 4.852], [8.387, 5.624, 3.769], [5.583, 5.012, 5.948], [5.86, 2.453, 4.478], [9.687, 2.392, 0.909], [0.1, 2.101, 8.522], [9.153, 0.06, 6.909], [8.273, 5.072, 6.401], [2.68, 8.784, 9.255], [4.89, 3.199, 7.697], [0.327, 4.462, 6.692], [1.547, 9.708, 3.89], [7.29, 2.294, 7.092], [4.585, 10.432, 10.797], [6.236, 10.332, 8.073], [3.398, 0.714, 5.041], [3.339, 6.483, 7.321], [6.51, 6.913, 1.333], [5.652, 8.262, 9.908], [9.587, 9.516, 4.872], [7.054, 1.696, 1.479], [4.143, 7.963, 1.53], [2.231, 4.822, 10.004], [7.379, 9.549, 0.675], [2.187, 9.761, 1.305], [1.747, 0.484, 10.063], [10.544, 9.354, 8.903], [1.348, 7.353, 0.05], [0.381, 7.832, 2.68], [1.23, 8.268, 6.22], [2.0, 1.489, 2.45], [3.867, 2.437, 10.786], [3.57, 8.196, 4.351], [8.513, 10.669, 2.938], [6.314, 4.003, 2.715], [1.247, 10.793, 6.883], [4.524, 1.196, 2.421], [6.15, 4.166, 9.606], [5.007, 6.004, 3.785], [2.412, 2.923, 8.319], [9.57, 2.43, 6.004], [10.262, 10.057, 0.947], [6.86, 6.318, 8.176], [8.325, 7.279, 10.419], [0.752, 3.734, 4.14], [10.631, 0.919, 3.692], [2.3, 6.149, 2.398], [10.139, 5.387, 2.029], [3.578, 0.489, 8.055], [0.983, 6.222, 8.315], [10.568, 4.555, 10.323], [6.665, 7.653, 5.554], [8.779, 8.038, 2.762], [7.913, 4.709, 0.624], [2.718, 5.675, 5.034], [4.194, 8.92, 6.711], [8.984, 7.928, 7.095], [1.591, 3.849, 1.77], [8.491, 0.665, 9.712], [6.054, 8.832, 2.904], [8.614, 3.578, 8.903], [9.044, 3.09, 3.491], [7.098, 10.799, 5.084]], "Ti": [[1.822, 1.134, 8.303], [5.475, 9.082, 0.727], [2.251, 4.662, 3.528], [8.108, 4.413, 2.477]]}}, "structure_relaxed_by_dft": {"cubic_cell_side_angstrom": 10.809, "positions_angstrom": {"Al": [[9.05, 3.707, 10.586], [9.91, 6.647, 3.269], [5.352, 4.245, 4.295], [5.964, 2.176, 2.692], [3.326, 1.695, 3.617], [7.751, 6.731, 6.676], [7.979, 7.904, 1.192], [5.318, 7.216, 2.635]], "Hf": [[7.483, 9.062, 4.254], [4.485, 9.617, 8.614], [2.639, 9.734, 5.593], [10.483, 9.746, 2.981], [0.984, 9.351, 10.44], [0.95, 5.5, 0.846], [2.388, 8.215, 2.645], [9.695, 4.285, 5.218], [6.696, 4.126, 7.622], [8.969, 1.751, 8.043], [6.52, 6.063, 10.187], [10.449, 9.312, 6.862], [3.122, 0.846, 0.834], [2.715, 6.761, 9.251], [0.18, 2.572, 2.565], [4.54, 6.851, 5.698], [1.288, 6.25, 6.317], [4.077, 3.805, 9.435], [8.947, 0.877, 4.903], [8.49, 0.568, 0.915], [0.747, 4.087, 8.626]], "La": [[7.99, 9.162, 8.981], [5.389, 1.166, 6.442]], "O": [[4.436, 5.904, 9.968], [3.658, 3.476, 3.79], [10.608, 6.217, 4.859], [8.373, 5.608, 3.768], [5.578, 5.008, 5.933], [5.855, 2.451, 4.46], [9.673, 2.39, 0.922], [0.104, 2.097, 8.506], [9.138, 0.064, 6.898], [8.264, 5.06, 6.404], [2.67, 8.775, 9.232], [4.885, 3.197, 7.681], [0.332, 4.454, 6.687], [1.558, 9.688, 3.885], [7.289, 2.303, 7.056], [4.567, 10.419, 10.762], [6.222, 10.311, 8.041], [3.407, 0.703, 5.031], [3.323, 6.44, 7.324], [6.488, 6.901, 1.344], [5.638, 8.259, 9.887], [9.579, 9.504, 4.855], [7.045, 1.707, 1.46], [4.142, 7.981, 1.528], [2.225, 4.815, 10.008], [7.37, 9.539, 0.676], [2.172, 9.757, 1.301], [1.745, 0.486, 10.034], [10.521, 9.335, 8.879], [1.339, 7.351, 0.055], [0.378, 7.809, 2.679], [1.246, 8.259, 6.221], [1.986, 1.483, 2.448], [3.844, 2.433, 10.766], [3.581, 8.177, 4.331], [8.516, 10.661, 2.925], [6.291, 4.002, 2.697], [1.239, 10.786, 6.845], [4.515, 1.183, 2.404], [6.135, 4.163, 9.605], [4.985, 5.99, 3.772], [2.41, 2.929, 8.304], [9.581, 2.429, 6.011], [10.247, 10.046, 0.938], [6.847, 6.319, 8.167], [8.308, 7.27, 10.419], [0.746, 3.74, 4.141], [10.621, 0.924, 3.694], [2.311, 6.139, 2.383], [10.141, 5.342, 2.054], [3.568, 0.477, 8.014], [0.973, 6.21, 8.324], [10.551, 4.539, 10.324], [6.659, 7.633, 5.543], [8.764, 8.017, 2.769], [7.904, 4.708, 0.635], [2.705, 5.677, 5.021], [4.191, 8.868, 6.706], [8.978, 7.918, 7.06], [1.598, 3.838, 1.777], [8.488, 0.647, 9.691], [6.064, 8.829, 2.903], [8.595, 3.573, 8.899], [9.021, 3.069, 3.514], [7.098, 10.792, 5.072]], "Ti": [[1.819, 1.145, 8.271], [5.467, 9.085, 0.724], [2.256, 4.656, 3.516], [8.087, 4.396, 2.478]]}}, "run_times": ["melt and quench on the learned potential PET-MAD-S 1.6 (with VASP's single points, to correct its pressure), 6 runs (97 to 100 atoms): 6,527 to 8,247 s each on 4 vCPUs (AMD EPYC).", "r²SCAN+rVV10 relaxation in VASP, 6 runs (97 to 100 atoms): 315 to 2,841 s each on 16 vCPUs (AMD EPYC, Intel Xeon).", "r²SCAN response to a field in VASP, 4 runs (97 to 100 atoms): 1,223 to 2,895 s each on 16 vCPUs (AMD EPYC, Intel Xeon).", "r²SCAN+rVV10 force constants in VASP, 4 runs (97 to 100 atoms): 712 to 1,027 s each on 16 vCPUs (AMD EPYC, Intel Xeon).", "r²SCAN+rVV10 elastic constants in VASP, 6 runs (97 to 100 atoms): 1,175 to 1,770 s each on 16 vCPUs (AMD EPYC, Intel Xeon).", "HSE06 levels in VASP, 4 runs (97 to 100 atoms): 216 to 404 s each on 16 vCPUs (AMD EPYC, Intel Xeon).", "r²SCAN optical spectrum in VASP, 4 runs (97 to 100 atoms): 518 to 1,348 s each on 16 vCPUs (AMD EPYC, Intel Xeon)."]}